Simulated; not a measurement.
{"formula": "PdPtCuAu", "space_group": "P4mm", "property": "Mössbauer parameters", "of": {"nucleus": "197Au"}, "method": {"name": "r²SCAN", "program": "dft", "known_error": "Those of linear gold(I) were 11 to 38% too small, and those of square-planar gold(III) up to 1.9 mm/s off, most of all where the measured one is near zero."}, "notes": ["Spin–orbit coupling is left out, which can move the gradients at and beside Pt and Au. In our tests it moved some heavy elements' by next to nothing, and Bi's in Bi₂Se₃ by over half."], "values": {"sites": {"Au": {"isomer_shift_mm_per_s": null, "quadrupole_splitting_mm_per_s": 0.41, "Vzz_1e21_V_per_m2": 3.87, "asymmetry": 0, "Vzz_axis": "along c"}}}, "structure": {"cell": {"a": 2.789, "c": 7.603}, "sites": [["Pd", "1a", 0, 0, 0], ["Pt", "1b", 0.5, 0.5, 0.2604], ["Cu", "1a", 0, 0, 0.4871], ["Au", "1b", 0.5, 0.5, 0.7284]], "relaxed_in": "r²SCAN", "starting_structure": "a calculated one from the Alexandria database"}, "ground_state": {"method": "r²SCAN", "program": "dft", "energy_above_hull_meV_per_atom": 43, "magnetic_order": "none"}, "notes_on_the_results": {"notes": ["The parameters are for atoms at rest. Velocities are for the γ ray of 77.3 keV. The splitting has the sign of eQVzz, for the ground level's tabulated quadrupole moment Q of +547 mb (Stone, IAEA, INDC(NDS)-0833, 2021).", "At Au the isomer shift comes out as +0.75 mm/s.", "By Löwdin's projections in the DFT code, Au's d orbitals hold 9.75 electrons, and dxy + dx²−y² − (dxz + dyz)/2 − dz² is −0.01, with z along the axis of Vzz. These counts move charge from anions to cations, so they compare only between sites with like neighbours, and to about 0.03 electron. A positive imbalance makes Vzz more positive, but uneven p orbitals, which aren't counted, often outweigh it.", "The isomer shift is against a source in Pt, from the density at the nucleus by a straight line that is fitted to the measured shifts of 12 sites. It misses those by nearly a fifth of their range, so the shift isn't given as a value."]}, "run_times": {"this_property": ["r²SCAN single point with electric field gradients (4 atoms, 16,820 k-points): 2.7 min on 4 vCPUs (Intel Xeon).", "r²SCAN single point with electric field gradients on a coarser k-mesh as a check (4 atoms, 6,776 k-points): 40 s on 4 vCPUs (Intel Xeon).", "r²SCAN single point (4 atoms, 3,468 k-points): 39 s on 4 vCPUs (AMD EPYC).", "Together these used 16 vCPU-minutes."]}}